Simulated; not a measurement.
{"formula": "C16H16N2", "space_group": "Cc", "property": "relaxed structure and formation energy", "method": {"name": "r²SCAN+rVV10", "program": "dft", "known_error": "On molecular and organic crystals with hydrogen in our tests, none with a Hubbard U, it put 14 formation energies 0.1 eV per atom below their measured enthalpies, and made volumes 5% too small, on average. Its competing phases and elements may have used any of our builds. Put on one zero, their energies agreed within 0.13 meV per atom in nine of ten, but about one magnetic run in fifty ended in another state."}, "notes": ["The hull is built from a list of measured and predicted phases of these elements, in the same method. Most of those were relaxed by a learned potential and then loosely by DFT, which in a few left the potential's cell as it was.", "The formation energy leaves out zero-point energy, which matters with so much hydrogen.", "The cohesive energy is relative to free atoms, and not to free molecules.", "An organic compound can lie far above the hull and still keep, since its bonds change only over high barriers.", "The groups are judged by their atoms' distances, and leave out bonds to metals.", "A label such as C1 counts that element's sites, in the structure's order.", "The formation energy is relative to graphite, H₂ molecules and N₂ molecules.", "Our list of phases has no other structure of this formula, so none was compared.", "In a crystal of molecules, the gap in r²SCAN+rVV10 was typically 35 to 45% narrower than by G₀W₀ in our tests."], "structure": {"cell": {"a": 17.623, "b": 7.568, "c": 12.049, "beta": 131.52}, "sites": [["C", "4a", 0, -0.0079, 0], ["C", "4a", 0.0026, 0.2276, 0.138], ["C", "4a", 0.0542, 0.1159, 0.6249], ["C", "4a", 0.0578, 0.1199, 0.2629], ["C", "4a", 0.0838, 0.0511, 0.7566], ["C", "4a", 0.1133, 0.4755, 0.892], ["C", "4a", 0.1492, 0.4121, 0.029], ["C", "4a", 0.1805, 0.4813, 0.8667], ["C", "4a", 0.2483, 0.3546, 0.1357], ["C", "4a", 0.2795, 0.4224, 0.9748], ["C", "4a", 0.2801, 0.1326, 0.6942], ["C", "4a", 0.3148, 0.3588, 0.1103], ["C", "4a", 0.3537, 0.0948, 0.5637], ["C", "4a", 0.3641, 0.0951, 0.698], ["C", "4a", 0.4656, 0.0904, 0.6355], ["C", "4a", 0.4753, 0.3368, 0.5074], ["H", "4a", 0.0744, 0.249, 0.6195], ["H", "4a", 0.0808, 0.17, 0.3657], ["H", "4a", 0.0971, 0.4044, 0.0475], ["H", "4a", 0.1267, 0.1342, 0.8546], ["H", "4a", 0.1552, 0.469, 0.2627], ["H", "4a", 0.2179, 0.0387, 0.6214], ["H", "4a", 0.2492, 0.2649, 0.6497], ["H", "4a", 0.2732, 0.3048, 0.2398], ["H", "4a", 0.3053, 0.1235, 0.8046], ["H", "4a", 0.3302, 0.4275, 0.9531], ["H", "4a", 0.3124, -0.0244, 0.4984], ["H", "4a", 0.3127, 0.2093, 0.4922], ["H", "4a", 0.3924, 0.3133, 0.1932], ["H", "4a", 0.4348, 0.2505, 0.4115], ["H", "4a", 0.4773, -0.0022, 0.5783], ["H", "4a", 0.4763, 0.4426, 0.8967], ["N", "4a", 0.0135, 0.4765, 0.2834], ["N", "4a", 0.4533, 0.0512, 0.8174]], "relaxed_in": "r²SCAN+rVV10", "before_relaxation": {"source": "a measured one from the Crystallography Open Database", "space_group": "Cc", "cell": {"a": 18.122, "b": 7.805, "c": 12.506, "beta": 132.21}, "sites": [["C", "4a", 0, 0.0071, 0], ["C", "4a", 0.0006, 0.226, 0.1359], ["C", "4a", 0.0501, 0.1018, 0.6159], ["C", "4a", 0.0518, 0.1156, 0.2523], ["C", "4a", 0.0766, 0.0475, 0.7423], ["C", "4a", 0.1126, 0.4829, 0.8856], ["C", "4a", 0.1495, 0.4218, 0.0184], ["C", "4a", 0.1757, 0.4857, 0.8592], ["C", "4a", 0.2459, 0.3632, 0.119], ["C", "4a", 0.2724, 0.4245, 0.9622], ["C", "4a", 0.2865, 0.126, 0.6986], ["C", "4a", 0.308, 0.3631, 0.0924], ["C", "4a", 0.3564, 0.1028, 0.5705], ["C", "4a", 0.3681, 0.0947, 0.7004], ["C", "4a", 0.465, 0.0986, 0.6371], ["C", "4a", 0.4759, 0.3294, 0.5102], ["H", "4a", 0.0662, 0.212, 0.609], ["H", "4a", 0.0698, 0.1511, 0.3381], ["H", "4a", 0.1089, 0.4205, 0.039], ["H", "4a", 0.1113, 0.1207, 0.8214], ["H", "4a", 0.1532, 0.4714, 0.2722], ["H", "4a", 0.2365, 0.039, 0.6421], ["H", "4a", 0.2575, 0.2364, 0.6569], ["H", "4a", 0.2695, 0.3227, 0.2072], ["H", "4a", 0.3128, 0.123, 0.7955], ["H", "4a", 0.3137, 0.425, 0.9427], ["H", "4a", 0.3192, 0.0053, 0.5075], ["H", "4a", 0.3233, 0.2076, 0.5165], ["H", "4a", 0.3729, 0.3224, 0.1612], ["H", "4a", 0.4427, 0.2557, 0.4316], ["H", "4a", 0.4722, 0.0158, 0.5857], ["H", "4a", 0.4822, 0.4709, 0.9144], ["N", "4a", 0.0146, 0.465, 0.2816], ["N", "4a", 0.4564, 0.0538, 0.8163]]}}, "values": {"formation_energy_eV_per_atom": -0.002, "energy_above_hull_meV_per_atom": 178, "cohesive_energy_eV_per_atom": 5.01, "band_gap_eV": 3.01, "gap_is_direct": false, "least_direct_gap_eV": 3.05, "density_g_per_cm3": 1.3, "volume_Å3_per_atom": 8.85, "magnetic_order": "none", "covalent_groups_of_non_metals_per_formula_unit": {"C16H16N2": 1}, "dimensions_of_bonding": 0, "is_polar": true, "nearest_neighbours_Å": {"C–H": 1.08, "C–N": 1.29, "C–C": 1.38}, "neighbours": {"C1, C3, C4, C5, C7, C8, C9, C10, C12 and C16": "1 H at 1.08 to 1.09 Å and 2 C at 1.38 to 1.40 Å (C–C–C 119 to 121°)", "C2": "3 C (2 at 1.39 and 1 at 1.52 Å)", "C6 and C14": "1 N at 1.29 to 1.37 Å and 2 C at 1.40 to 1.50 Å", "C11": "3 H (1 at 1.09 and 2 at 1.10 Å) and 1 C at 1.48 Å", "C13": "2 H at 1.09 and 1.10 Å (108° apart) and 2 C at 1.50 and 1.54 Å (C–C–C 101°)", "C15": "1 H at 1.09 Å, 1 N at 1.47 Å and 2 C at 1.52 and 1.54 Å", "H1, H2, H3, H4, H5, H6, H7, H8, H9, H10, H11, H12, H13, H14, H15 and H16": "1 C at 1.08 to 1.10 Å", "N1": "2 C at 1.37 and 1.47 Å and 1 N at 1.38 Å", "N2": "1 C at 1.29 Å and 1 N at 1.38 Å (C–N–N 108°)"}, "lowest_mixture_of_other_formulas": [{"formula": "C", "share_of_atoms": 0.397}, {"formula": "CH4", "space_group": "I-43m", "share_of_atoms": 0.368, "formation_energy_eV_per_atom": -0.258, "structure_is_from": "the Materials Project"}, {"formula": "NH3", "space_group": "P2_13", "share_of_atoms": 0.235, "formation_energy_eV_per_atom": -0.365, "structure_is_from": "the Materials Project"}], "energy_above_that_mixture_meV_per_atom": 178}, "measured": ["Measured at 301 K: a = 18.122 Å, b = 7.805 Å, c = 12.506 Å and β = 132.21° (Manjula et al., Acta crystallographica. Section E, Structure reports online, 2013; COD 2311625). The relaxed volume is 8.2% smaller. In the measured cell, the relaxed fractional coordinates put every atom but H within 0.15 Å of its measured place, and every H within 0.35 Å. A measured place of H is often rough, above all where it was found with X-rays, which hardly see H and put it too near the atom that it is bonded to."], "notes_on_the_results": {"notes": ["DFT reaches this structure both by itself and after a learned potential has taken the relaxation's first steps. No distortion of lower symmetry was looked for, except any that an order of spins or orbitals brings, so the crystal may be unstable against one.", "Its volume ends 8% smaller than in the measured structure from which it began. The calculation leaves out thermal and zero-point expansion.", "The strongest bonds, judged by their lengths, form separate C₁₆H₁₆N₂ groups, and the shortest contact between those is H–H at 2.12 Å. Between atoms other than H it is C–C at 3.46 Å.", "No moments survive from a start with parallel spins.", "The band gap is indirect, from a point near k = (0, 0.4, 0) to the zone-boundary point k = (1, 0, 0). The least direct gap lies at the zone-boundary point k = (1, 0, 0). Here k is in the reciprocal axes of the conventional cell."]}, "run_times": {"relaxation_and_ground_state": ["The learned potential PET-MAD, first guess at the structure, which DFT may not use (68 atoms): 60 s on 4 vCPUs (AMD EPYC).", "r²SCAN+rVV10 single point, 2 runs (68 atoms, 18 k-points, spin-polarised): 18 to 23 s each on 16 vCPUs (AMD EPYC).", "r²SCAN+rVV10 relaxation, 4 runs (68 atoms): from 21 s (16 k-points, 11 steps) to 47 s (18 k-points, 13 steps) on 16 vCPUs, summing to 1.9 min.", "r²SCAN+rVV10 single point with band energies, 2 runs (68 atoms, 18 k-points): 14 s (bands at 19 k-points) and 27 s (bands at 48 k-points) on 16 vCPUs (AMD EPYC).", "Together these used 57 vCPU-minutes."]}}